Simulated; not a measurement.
{"formula": "CeCr(PO4)2", "space_group": "P-3", "property": "magnetic ordering temperature, exchange couplings and magnons", "method": {"name": "r²SCAN+U (U = 1 eV on Ce and 1 eV on Cr) fit to collinear orders' energies, with a classical Monte Carlo", "program": "The DFT code and UppASD 6.0.2", "known_error": "On oxides and fluorides with a U it was mostly too low, and came within a quarter of the measured ordering temperature for 7 of 9 in our first test but only 1 of 11 in a second, where it gave 0.1 to 2 times the measured one, and it was far too high for a ferromagnetic iodide."}, "notes": ["These values belong to the calculated collinear order, which may well not be the real one, and another order would have others.", "The couplings are from the energies of collinear orders, with the relaxed crystal held. 13 runs were made, in cells of up to 24 atoms. The k-meshes have 36 to 81 points.", "The Curie–Weiss temperature is much rougher than an ordering temperature, and can have the wrong sign where couplings compete.", "With a U the couplings and magnons may still be too strong. Classical spins order too low, which can hide that in the temperature.", "The remaining notes are on the crystal's structure and ground state.", "In our tests on oxides, the gap in r²SCAN with a U missed measured ones by 0.5 eV on average, and was about as often too wide as too narrow.", "r²SCAN+U can choose the wrong magnetic order, or give one to a crystal that really has none."], "caution": "Some of these results are doubtful; see the notes after them.", "structure": {"cell": {"a": 4.889, "c": 6.862}, "sites": [["Ce", "1a", 0, 0, 0], ["Cr", "1b", 0, 0, 0.5], ["P", "2d", "1/3", "2/3", 0.2496], ["O", "2d", "1/3", "2/3", 0.0262], ["O", "6g", 0.0769, 0.3367, 0.3152]], "relaxed_in": "r²SCAN+U (U = 1 eV on Ce and 1 eV on Cr)", "starting_structure": "a calculated one from the Alexandria database"}, "values": {"curie_temperature_K": null}, "ground_state": {"method": "r²SCAN+U", "program": "dft", "energy_above_hull_meV_per_atom": 31, "magnetic_order": "ferrimagnetic", "kind_of_order_is_decided_in_this_method": false}, "notes_on_the_results": {"notes": ["Because of the f moments of Ce, none of the figures below is given as a value.", "They are fitted to E = −Σ J e·e over pairs of unit vectors, so a positive J favours parallel spins. There are 6 couplings, out to 6.9 Å, which take in those of longer bonds. Of the couplings, 2 are too small to tell from none, and taken as none. The fit has no separate term for one bond within that reach, at 5.97 Å, so its coupling is either missing or taken in by others. The fit misses the energies by 0.00 meV per spin, where those energies span 1.3 meV per spin. The spins are Ce 1.0 and Cr 3.0 μB, by the orders' net moments. Spin–orbit coupling is left out, and the functional describes the f moments of Ce badly, so what follows may be far from the truth.", "The chief couplings in meV, each with the first atom's number of such neighbours and how their spins lie: Ce–Cr −0.61 (2 at 3.43 Å, opposed), −0.01 (6 at 5.97 Å, opposed); Ce–Ce +0.01 (6 at 4.89 Å, parallel); Cr–Cr −0.03 (2 at 6.86 Å, parallel).", "All of one atom's couplings add up to: Ce +1.30, Cr +1.19 meV. In such a sum each counts as positive where it favours this order. In the model, parallel spins lie 1.3 meV per spin above this order, with the structure held.", "In the model this order is stable against every small turn, so no spiral, canting or other order lies lower.", "In a classical Monte Carlo (UppASD) it orders at 1.4 K, against 4.8 K in mean field. The Curie–Weiss temperature is −3.1 K for these classical spins. In a ferrimagnet the Curie–Weiss temperature describes only the susceptibility far above the transition, and says little about the transition itself.", "Magnons, by UppASD's linear spin-wave theory without anisotropy: their band is 2.6 meV wide, and the stiffness D of ħω = Dq² is 1.9 meV Å², the geometric mean of three principal values that run from 0.73 to 13. That is an exchange stiffness A of 0.01 pJ/m.", "With the same couplings, quantum spins that all had one S would have mean-field and Curie–Weiss temperatures (S + 1)/S times as large as these classical ones. But the model's moments differ in size, and if the real spins do too, no such factor holds.", "The remaining notes are on the crystal's structure and ground state.", "The magnetic order is undecided, since the lowest states are too close to rank with confidence."]}, "run_times": {"this_property": ["r²SCAN+U single point, 6 runs (spin-polarised): from 36 s (12 atoms, 81 k-points) to 2.1 min (24 atoms, 50 k-points) on 4 vCPUs (Intel Xeon), summing to 6.9 min.", "r²SCAN+U single point, 7 runs (24 atoms, 36 k-points, spin-polarised): 26 to 54 s each on 16 vCPUs (Intel Xeon), summing to 4.8 min.", "UppASD, classical Heisenberg Monte Carlo temperature scan with the model's ground state and spin waves (2 spins and 12 couplings per cell, supercells of some thousands of spins): 30 s on 16 vCPUs (AMD EPYC).", "Together these used 1.9 vCPU-hours."]}}